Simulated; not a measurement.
{"formula": "La4GeSeS2", "space_group": "P2/m", "property": "relaxed structure and formation energy", "method": {"name": "r²SCAN+rVV10", "program": "dft", "known_error": "On compounds with a large volume per atom in our tests, it missed measured formation enthalpies by 0.06 eV per atom and volumes by 1.7% on average. Its competing phases and elements may have used one too. Put on one zero, their energies agreed within 0.13 meV per atom in nine of ten, but about one magnetic run in fifty ended in another state."}, "notes": ["A learned potential took the relaxation's first steps, and DFT finished it. No distortion of lower symmetry was looked for, except any that an order of spins or orbitals brings, so the crystal may be unstable against one.", "The hull is built from a list of measured and predicted phases of these elements, in the same method. Most of those were relaxed by a learned potential and then loosely by DFT, which in a few left the potential's cell as it was.", "The states at the Fermi level are averaged over about 0.1 eV.", "A label such as La1 counts that element's sites, in the structure's order.", "The formation energy is relative to double hcp La, diamond Ge, trigonal Se and orthorhombic S₈.", "Our list of phases has no other structure of this formula, so none was compared."], "structure": {"cell": {"a": 7.345, "b": 4.276, "c": 7.407, "beta": 109.57}, "sites": [["La", "2m", 0.2566, 0, 0.758], ["La", "2n", 0.2535, 0.5, 0.247], ["Ge", "1a", 0, 0, 0], ["Se", "1f", 0, 0.5, 0.5], ["S", "1e", 0.5, 0.5, 0], ["S", "1g", 0.5, 0, 0.5]], "relaxed_in": "r²SCAN+rVV10", "before_relaxation": {"source": "a calculated one from the Alexandria database", "space_group": "P2/m", "cell": {"a": 7.363, "b": 4.292, "c": 7.422, "beta": 109.67}, "sites": [["La", "2m", 0.2579, 0, 0.7579], ["La", "2n", 0.2551, 0.5, 0.2479], ["Ge", "1a", 0, 0, 0], ["Se", "1f", 0, 0.5, 0.5], ["S", "1e", 0.5, 0.5, 0], ["S", "1g", 0.5, 0, 0.5]]}}, "values": {"formation_energy_eV_per_atom": -2.088, "energy_above_hull_meV_per_atom": 15, "cohesive_energy_eV_per_atom": 5.82, "band_gap_eV": 0.0, "states_at_fermi_level_per_eV_per_atom": 0.37, "unenhanced_sommerfeld_coefficient_mJ_per_K2_per_mol_of_atoms": 0.88, "density_g_per_cm3": 5.84, "volume_Å3_per_atom": 27.4, "magnetic_order": "none", "dimensions_of_bonding": 3, "is_polar": false, "nearest_neighbours_Å": {"La–S": 2.97, "La–Ge": 3.0, "La–Se": 3.05}, "neighbours": {"La1": "3 S (2 at 2.97 and 1 at 3.02 Å), 1 Ge at 3.00 Å and 2 Se at 3.06 Å", "La2": "3 S (1 at 2.97 and 2 at 3.01 Å), 2 Ge at 3.02 Å and 1 Se at 3.05 Å [LaS₃Se, with angles of 89, 90, 91 and 180°]", "Ge": "6 La (2 at 3.00 and 4 at 3.02 Å) [octahedron]", "Se": "6 La (2 at 3.05 and 4 at 3.06 Å)", "S1": "6 La at 2.97 Å", "S2": "6 La (4 at 3.01 and 2 at 3.02 Å)"}, "lowest_mixture_of_other_formulas": [{"formula": "La4GeS3", "space_group": "I4/mmm", "share_of_atoms": 0.667, "formation_energy_eV_per_atom": -2.141, "structure_is_by_analogy": true}, {"formula": "La4GeSe3", "space_group": "I4/mmm", "share_of_atoms": 0.333, "formation_energy_eV_per_atom": -2.027, "structure_is_from": "Alexandria"}], "energy_above_that_mixture_meV_per_atom": 15}, "notes_on_the_results": {"notes": ["Through its 2 Se and 3 S, La1 shares edges with 8 La, and corners with 9 La (La–S/Se–La 90 to 180°). Through its 1 Se and 3 S, La2 shares edges with 5 La, and corners with 10 La (La–S/Se–La 90 to 180°). That count leaves out Ge.", "No lower state came from starting with parallel spins."]}, "run_times": {"relaxation_and_ground_state": ["The learned potential PET-MAD, first guess at the structure, which DFT may not use (8 atoms): 18 s on 4 vCPUs (AMD EPYC).", "r²SCAN+rVV10 single point, 2 runs (8 atoms): 14 s (48 k-points, spin-polarised) and 21 s (144 k-points, light settings) on 4 vCPUs (AMD EPYC).", "r²SCAN+rVV10 single point, 3 runs (8 atoms): from 9 s (144 k-points, spin-polarised, light settings) to 12 s (384 k-points) on 16 vCPUs (AMD EPYC), summing to 31 s.", "r²SCAN+rVV10 relaxation, 2 runs (8 atoms): 13 s (168 k-points, 5 steps) and 16 s (384 k-points, 4 steps) on 16 vCPUs (AMD EPYC).", "r²SCAN+rVV10 single point with band energies (8 atoms, 224 k-points, bands at 299 k-points): 10 s on 16 vCPUs (AMD EPYC).", "Together these used 22 vCPU-minutes."]}}